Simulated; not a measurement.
{"formula": "Cs2Ni3PuF12", "space_group": "C2/m", "property": "Bader charges", "method": {"name": "r²SCAN+U (U = 2.4 eV on Ni and 1 eV on Pu), with Bader's analysis of the density", "program": "our DFT code", "known_error": "In our tests on over 100 crystals, our DFT code's and VASP's mean charges of an element differed by 0.01 e in the median, and by about 0.3 e at most, in perchlorates, where our DFT code's match a calculation with all the electrons."}, "notes": ["A Bader charge is not an oxidation state: in a salt it's usually smaller, and in an alloy it also counts how the atoms share the space.", "Our own script averages the atoms' charges, and gives any maximum of the density on a bond between two like atoms of a non-metal or metalloid to those atoms.", "The values leave out spin–orbit coupling.", "The remaining notes are on the crystal's structure and ground state.", "In our tests on five chlorides and bromides, the gap in r²SCAN with a U was up to 1.5 eV too narrow. We have tested no fluoride, whose gap may be several eV too narrow.", "r²SCAN+U can choose the wrong magnetic order, or give one to a crystal that really has none.", "With a U, an order of the d orbitals can distort a crystal far more than it really does."], "caution": "The crystal's structure or ground state is in some doubt; see the notes after the results.", "structure": {"cell": {"a": 12.971, "b": 7.463, "c": 7.446, "beta": 124.42}, "sites": [["Cs", "4i", 0.3889, 0, 0.6918], ["Ni", "2a", 0, 0, 0], ["Ni", "4e", 0.25, 0.25, 0], ["Pu", "2c", 0, 0, 0.5], ["F", "4i", 0.0953, 0, 0.3335], ["F", "4i", 0.3074, 0, 0.0396], ["F", "8j", 0.0999, 0.1949, 0.9936], ["F", "8j", 0.1396, 0.21, 0.6659]], "relaxed_in": "r²SCAN+U (U = 2.4 eV on Ni and 1 eV on Pu)", "starting_structure": "a calculated one from the Alexandria database"}, "values": {"mean_charges_e": {"Cs": 0.94, "Ni": 1.5, "Pu": 2.76, "F": -0.76}, "mean_basin_volumes_Å3": {"Cs": 36.9, "Ni": 8.7, "Pu": 16.4, "F": 14.8}}, "ground_state": {"method": "r²SCAN+U", "program": "our DFT code", "energy_above_hull_meV_per_atom": 39, "magnetic_order": "ferrimagnetic"}, "notes_on_the_results": {"notes": ["The remaining notes are on the crystal's structure and ground state.", "The crystal's relaxation began in space group R-3m with 18 atoms in the primitive cell, and didn't keep that symmetry.", "The ground state's moments on plutonium are the spins alone, without the orbital moments that spin–orbit coupling brings. The real moments on plutonium, and their order, may be quite different, or they may vanish."]}, "run_times": {"this_property": ["Our DFT code, r²SCAN+U single point with Bader charges (18 atoms, 128 k-points, spin-polarised): 73 s on 16 vCPUs (Intel Xeon)."]}}